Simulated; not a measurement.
{"formula": "Bi4SnS7", "space_group": "P2_1/m", "property": "orbital make-up of the electronic states", "method": {"name": "r²SCAN+rVV10, with Löwdin's projections of the states", "program": "our DFT code", "known_error": "In our tests on 61 crystals, our DFT code and VASP agreed within 0.05 eV on a centre and 1 point on a share nine times in ten, but another choice of orbitals often changes a share by 10 to 60% of itself, and typically moves a centre by 0.1 eV, or by 0.3 for an early metal's d and 0.7 for a metal's p."}, "notes": ["Our DFT code projects the states on free atoms' orbitals, made orthogonal by Löwdin's method, and our own script averages over energy, so counts and shares are approximate.", "A shell's centre is the mean energy of the middle 80% of its filled states, over all its element's atoms, and its marks are the means around their 10% and 90% points. Its count includes its share of the bonds, so a formally empty shell has one too.", "Energies are from the valence-band top, and states are counted down to −17 eV. A shell may have gaps between its marks, so its centre is a mean and needn't be a level. Weight in a distant band can pull a mark far out, and the centre too.", "The shares of the highest filled and the lowest empty state are means over any states that are degenerate with them. Those within 0.3 eV can differ, since a flatter band nearby can outweigh that state.", "The rest of the states lies in shells that aren't named, such as most elements' outer s, or in no orbital, as between the atoms.", "These states are calculated without spin–orbit coupling, which would split Bi 6p and Sn 5p, and could mix or swap the make-up of the band edges.", "The remaining notes are on the crystal's structure and ground state.", "The ground state's two gaps alone don't show whether spin–orbit coupling has inverted the bands.", "Without spin–orbit coupling, the gap in r²SCAN+rVV10 of a compound of Pb, Bi or Po can be far wider than the real one, as it is in PbTe and Bi₂Te₃.", "With spin–orbit coupling a gap in r²SCAN+rVV10 is usually too narrow, unless the bands are inverted, so it needn't be nearer the real one than the gap without."], "values": {"filled_shells": {"Bi 6s": {"electrons_per_atom": 1.9, "centre_eV": -10.47, "lower_mark_eV": -14.1, "upper_mark_eV": -4.0}, "Bi 6p": {"electrons_per_atom": 2.2, "centre_eV": null, "lower_mark_eV": null, "upper_mark_eV": -2.0}, "Sn 5s": {"electrons_per_atom": 1.9, "centre_eV": -5.11, "lower_mark_eV": -8.7, "upper_mark_eV": -0.5}, "Sn 5p": {"electrons_per_atom": 1.6, "centre_eV": null, "lower_mark_eV": null, "upper_mark_eV": -1.3}, "S 3p": {"electrons_per_atom": 4.6, "centre_eV": -2.66, "lower_mark_eV": -5.6, "upper_mark_eV": -1.0}}, "shares_within_0.3_eV_of_the_valence_band_top_percent": {"S 3p": 67, "Sn 5s": 22, "Bi 6p": 4, "Sn 5p": 3, "Bi 6s": 1, "the rest": 3}, "shares_within_0.3_eV_of_the_conduction_band_bottom_percent": {"Bi 6p": 61, "S 3p": 17, "Bi 6s": 3, "Sn 5p": 2, "the rest": 17}, "shares_of_the_highest_filled_state_percent": {"S 3p": 68, "Sn 5s": 24, "Bi 6p": 2, "Sn 5p": 2, "Bi 6s": 1, "the rest": 3}, "shares_of_the_lowest_empty_state_percent": {"Bi 6p": 64, "S 3p": 13, "Bi 6s": 3, "Sn 5p": 1, "the rest": 19}}, "structure": {"cell": {"a": 11.091, "b": 4.001, "c": 14.211, "beta": 104.75}, "sites": [["Bi", "2e", 0.0599, 0.25, 0.1145], ["Bi", "2e", 0.3306, 0.25, 0.5128], ["Bi", "2e", 0.3381, 0.25, 0.9486], ["Bi", "2e", 0.921, 0.25, 0.3683], ["Sn", "2e", 0.6111, 0.25, 0.7754], ["S", "2e", 0.0547, 0.25, 0.8218], ["S", "2e", 0.2396, 0.25, 0.2657], ["S", "2e", 0.252, 0.25, 0.6781], ["S", "2e", 0.5255, 0.25, 0.3992], ["S", "2e", 0.5179, 0.25, 0.1122], ["S", "2e", 0.7676, 0.25, 0.9565], ["S", "2e", 0.8853, 0.25, 0.5415]], "relaxed_in": "r²SCAN+rVV10", "starting_structure": "a guess, made by putting other elements into another crystal's structure, and relaxing or resizing it with learned potentials"}, "ground_state": {"method": "r²SCAN+rVV10", "program": "our DFT code", "energy_above_hull_meV_per_atom": 26, "magnetic_order": "none"}, "notes_on_the_results": {"notes": ["Part of Bi 6p lies far down, among the s bands, which pull its lower mark down to −12.5 eV, and can pull its centre too, which comes out at −4.56 eV, so neither is given as a value.", "Part of Sn 5p lies far down, among the s bands, which pull its lower mark down to −13.2 eV, and can pull its centre too, which comes out at −4.40 eV, so neither is given as a value."]}, "run_times": {"this_property": ["Our DFT code, r²SCAN+rVV10 single point with density of states (24 atoms, 63 k-points, 336-point k-mesh for the density of states): 78 s on 16 vCPUs (AMD EPYC)."]}}